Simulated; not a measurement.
{"formula": "Ga2I3", "space_group": "P2_1/c", "property": "effective masses", "method": {"name": "r²SCAN+rVV10 without spin–orbit coupling or phonons, as the bare bands' conductivity masses, averaged over each edge's carriers at 300 K", "program": "The DFT code and BoltzTraP2 26.3.1", "known_error": "In our tests against HSE06 with spin–orbit coupling, r²SCAN's mean masses were 8% off for the electrons of 12 semiconductors and 13% off for the holes of nine, which were mostly too light."}, "notes": ["A carrier's mass is the harmonic mean over directions.", "The distance to the next band is the least at one k-point, among the states within 0.1 eV of the edge.", "Spin–orbit coupling on its heavy atoms can change the masses markedly.", "Coordinates of k are in the reciprocal axes of the conventional cell.", "The remaining notes are on the crystal's structure and ground state.", "The gap of a halide in r²SCAN+rVV10 is typically 25 to 35% too narrow, by our tests."], "caution": "Some of these results are doubtful; see the notes after them.", "structure": {"cell": {"a": 7.605, "b": 8.495, "c": 13.577, "beta": 123.12}, "sites": [["Ga", "4e", 0.1254, 0.0987, 0.0593], ["Ga", "4e", 0.2511, 0.6277, 0.2939], ["I", "4e", 0.0604, 0.6629, 0.9146], ["I", "4e", 0.3134, 0.2026, 0.9575], ["I", "4e", 0.4145, 0.5132, 0.7639]], "relaxed_in": "r²SCAN+rVV10", "starting_structure": "a measured one from the Crystallography Open Database"}, "values": {"electron_mass_mₑ": 2.5, "electron_masses_by_direction_mₑ": {"at 26° from the normal to the bc plane": 2.2, "along b": 2.5, "at 6° from [10−1]": 2.8}, "electron_density_of_states_mass_mₑ": 4.8, "effective_density_of_conduction_states_at_300_K_per_cm3": 2.7e+20, "conduction_bottom_at": "zone-boundary point k = (0, 0.5, 0.5)", "distance_to_the_next_conduction_band_eV": 0.0, "hole_mass_mₑ": 1.2, "hole_masses_by_direction_mₑ": {"along b": 0.83, "at 4° from [10−1]": 1.0, "at 24° from the normal to the bc plane": 4.4}, "hole_density_of_states_mass_mₑ": 2.2, "effective_density_of_valence_states_at_300_K_per_cm3": 8.3e+19, "valence_top_at": "near k = (0, 0.25, 0)", "distance_to_the_next_valence_band_eV": 0.0}, "ground_state": {"method": "r²SCAN+rVV10", "program": "dft", "energy_above_hull_meV_per_atom": 9, "magnetic_order": "none"}, "notes_on_the_results": {"notes": ["Two bands meet at the conduction bottom, to within 5 meV.", "A check of the slopes at some points suggests that the interpolation makes the electrons about 8% too heavy."]}, "run_times": {"this_property": ["r²SCAN+rVV10 single point with band energies, 6 runs (20 atoms, 18 k-points): from 19 s (bands at 25 k-points) to 2.0 min (bands at 320 k-points) on 16 vCPUs (AMD EPYC), summing to 5.8 min.", "r²SCAN+rVV10 single point with band energies (20 atoms, 18 k-points, bands at 1 k-point): 21 s on 4 vCPUs (Intel Xeon).", "BoltzTraP2, band interpolation and Boltzmann transport (20 atoms, 8 bands, 685 irreducible k-points): 15 s on 4 vCPUs (Intel Xeon).", "Together these used 94 vCPU-minutes."]}}